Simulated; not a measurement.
{"formula": "CsK(ClO4)2", "space_group": "R-3m", "property": "large polarons", "method": {"name": "r²SCAN, by Fröhlich's model and Feynman's solution of it, from the band masses, the Born charges and the vibrations at Γ", "program": "dft", "known_error": "In our tests on six simple semiconductors and halides, the electrons' coupling lay within 20% of the value that follows from measurements in five (listed by Devreese, arXiv:cond-mat/0004497) and was half of it in CuCl (whose measured phonon we took from memory), and holes, edges of d or f bands and compounds of Pb, Bi or Po weren't tested."}, "notes": ["Masses are in electron masses, at the polar phonons' energy from each band edge, and α is the Fröhlich coupling. The model leaves out short-range forces, which can trap a carrier whatever its α.", "Here k is in the reciprocal vectors of the cell that is given.", "The remaining notes are on the crystal's structure and ground state.", "The gap in r²SCAN is typically 20 to 30% too narrow, by our tests."], "caution": "Some of these results are doubtful; see the notes after them.", "values": {"electron_frohlich_coupling": null, "electron_polaron_binding_meV": null, "electron_polaron_mass_m_e": null, "hole_frohlich_coupling": null, "hole_polaron_binding_meV": null, "hole_polaron_mass_m_e": null, "mean_longitudinal_polar_phonon_meV": null}, "structure": {"cell": {"a": 5.724, "c": 21.769}, "sites": [["Cs", "3a", 0, 0, 0], ["K", "3b", 0, 0, 0.5], ["Cl", "6c", 0, 0, 0.2342], ["O", "6c", 0, 0, 0.1678], ["O", "18h", 0.1377, 0.8623, 0.2569]], "relaxed_in": "r²SCAN", "starting_structure": "a calculated one from the Materials Project"}, "ground_state": {"method": "r²SCAN", "program": "dft", "energy_above_hull_meV_per_atom": 21, "magnetic_order": "none"}, "notes_on_the_results": {"notes": ["A polar vibration is so soft that the coupling depends on small errors in the forces. The lowest polar one lies at 32 cm⁻¹, and its kinetic energy is 68% O and 29% K. Adding (2.5 meV)² to the square of each vibration's energy changes the coupling by more than our limit of 8%.", "ε∞ is 2.18 and ε₀ is too large to be sure of, and 1/ε∞ − 1/ε₀, as a mean over directions, is 0.336. The longitudinal polar modes that screen most lie between 6 and 144 meV. One mean stands for them only roughly. Of all this, only ε∞ counts as a value.", "Electrons, at Γ: the conductivity mass is 0.56, and α uses ⟨√m⟩² = 0.56. Summed over the polar modes, α is 8.13, and with a mean phonon of 17 meV the length √(ħ/2mω) is 19.8 Å. The polaron is bound by 171 meV, and its mass is 20. The polaron's binding and mass are unsure, since so strongly coupled a carrier may well trap itself and hop, which a large polaron's model doesn't describe. None of these numbers for the electrons counts as a value, since they rest on that soft vibration.", "Holes, at a point near k = (0.14, 0, 0): the conductivity mass is 9.7, and α uses ⟨√m⟩² = 11, over 2 bands. Summed over the polar modes, α is 36.84, and with a mean phonon of 17 meV the length √(ħ/2mω) is 4.4 Å. The polaron is bound by 2520 meV, and its mass is 600000. With the band's anisotropy, the coupling is taken to add to the polaron's mass as α = 42.22 would in a round band. The bands' mixing, which is left out, would make the polaron heavier. By direction and band, the masses run from about 5.2 to 26 or more, so one mass stands for them only roughly. The polaron's binding and mass are unsure, since so strongly coupled a carrier may well trap itself and hop, which a large polaron's model doesn't describe. None of these numbers for the holes counts as a value, since they rest on that soft vibration."]}, "run_times": {"this_property": ["r²SCAN DFPT Γ-point phonons, permittivity and Born charges with their ground state (12 atoms, 4×4×4 k-mesh, further k-points of its own for the field's response): 20 s on 16 vCPUs (AMD EPYC).", "r²SCAN single point with band energies, 2 runs (12 atoms, 4×4×4 k-mesh): 8 s (bands at 1 k-point) and 16 s (bands at 56 k-points) on 4 vCPUs (AMD EPYC).", "r²SCAN single point with band energies (12 atoms, 4×4×4 k-mesh, bands at 197 k-points): 8 s on 16 vCPUs (AMD EPYC).", "Together these used 9.1 vCPU-minutes."]}}